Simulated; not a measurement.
{"material": "amorphous Ti₅₁La₃₀Ba₁₂Zr₇ oxide", "family": "optical oxide films and glasses", "design": {"base": "Ti", "second": "Zr", "second_percent": 7, "third": "La", "third_percent": 30, "fourth": "Ba", "fourth_percent": 12}, "nominal_atomic_percent": {"Ba": 4.4, "La": 10.99, "O": 63.37, "Ti": 18.68, "Zr": 2.56}, "method": "One cell of this glass, which learned potentials quenched from the melt and DFT then relaxed. One cell's values scatter about the glass's. Springs kept the hot anions from pairing. So fast a quench leaves more disorder than a real glass has, and the composition may really crystallise or unmix. VASP then calculated the cells in r²SCAN+rVV10 at one k-point, without spin. A cell counts as relaxed if no force is over 0.15 eV/Å. A learned potential proposes how the ions follow a strain or a field, and directions in which it slides are pinned. That can leave one cell's modulus a fifth too high. The moduli are Voigt's averages, an upper bound. Neighbours are counted within 1.32 times the cation's usual distance to its three nearest anions, and their means are over the cations. The mean bond length averages each kind of bond's median. The formation energy is from the elements' crystals and molecules, whose runs had their own cutoff and k-meshes, with no correction. The electrons' responses are plain r²SCAN's. The spectrum is of independent electrons on a finer mesh, with the empty bands raised by HSE06's shift. Tauc's line is fitted where α is 30,000 to 200,000 per cm, and no gap is given where it ends well below the cells' lowest transitions. The index is at 633 nm, from ε∞ in a finite field, with that spectrum's dispersion.", "check_against_measurements": {"summary": "Against measurements on dense films and bulk glasses of oxides and oxynitrides, this method's mean error, and its root-mean-square error in a change, were: density 1% low and 5% (45 cases); Young's modulus 18% low and 21% (29 cases); index 1% high and 3% (34 cases); dielectric constant κ 3% low and 37% (76 cases); Tauc gap 13% low and 23% (31 cases, and 1 with no value). Over amorphous materials of all sorts, they were 1% high and 2% for 50 bond lengths, and 1% high and 13% for 53 coordination numbers. No formation energy or thermal conductivity was compared.", "properties": {"density": {"bar": "met", "least_change_taken_as_resolved": "12%"}, "Young's modulus": {"bar": "missed, with an error in a change of 21% (23% among films), against a bar of 11% and 64% for predicting no change", "least_change_taken_as_resolved": "26%"}, "refractive index": {"bar": "missed, with an error in a change of 4.1% among films, against a bar of 3.5% and 19% for predicting no change", "least_change_taken_as_resolved": "7%"}, "dielectric constant κ": {"bar": "missed, with an error in a change of 37% (45% among films), against a bar of 15% and 90% for predicting no change", "least_change_taken_as_resolved": "57%"}, "Tauc gap": {"bar": "missed, with an error in a change of 23%, against a bar of 9% and 39% for predicting no change", "least_change_taken_as_resolved": "26%"}, "mean bond length": {"bar": "missed, with an error in a change of 2.7% among films, against a bar of 2% and 22% for predicting no change", "least_change_taken_as_resolved": "4%"}, "mean coordination number": {"bar": "missed, with an error in a change of 13% (15% among films), against a bar of 10% and 69% for predicting no change", "least_change_taken_as_resolved": "17%"}}}, "known_limit": "In the comparison with measurements, five of nine films with much La or Zr had a calculated κ of 1.6 to 1.8 times the measured one, though two of LaLuO₃ had a third too little. So a rise in κ that comes from adding either may not be real.", "atoms_in_the_cell": {"Ba": 5, "La": 10, "O": 62, "Ti": 18, "Zr": 3}, "density_g_per_cm3": 5.037, "youngs_modulus_gpa": 88.195, "mean_coordination": 6.389, "mean_bond_length_angstrom": 2.296, "formation_energy_ev_per_atom": -3.518, "bulk_modulus_gpa": 84.861, "shear_modulus_gpa": 33.236, "failures": [], "structure_from_the_learned_potential": {"cubic_cell_side_angstrom": 11.149, "positions_angstrom": {"Ba": [[6.077, 0.468, 2.032], [2.099, 7.812, 2.254], [0.844, 9.852, 6.217], [3.331, 3.878, 3.556], [9.406, 7.779, 0.721]], "La": [[4.283, 7.931, 7.827], [10.9, 5.921, 8.766], [5.268, 2.525, 10.216], [3.243, 4.188, 7.328], [10.706, 4.268, 2.066], [6.314, 6.782, 3.587], [4.715, 0.603, 7.037], [7.846, 8.623, 7.127], [1.195, 1.706, 8.802], [8.523, 1.788, 7.772]], "O": [[7.877, 4.781, 4.319], [3.702, 9.553, 6.195], [6.909, 3.159, 0.817], [2.878, 9.817, 8.81], [1.55, 10.111, 3.765], [1.501, 4.219, 9.181], [8.363, 6.198, 7.055], [9.024, 0.045, 2.807], [1.8, 8.864, 11.075], [3.925, 4.559, 10.458], [5.959, 8.068, 5.862], [8.848, 5.741, 9.862], [3.382, 10.676, 1.668], [7.35, 3.597, 9.373], [8.475, 10.422, 8.643], [7.284, 3.901, 6.797], [10.673, 4.986, 6.541], [5.038, 5.504, 7.885], [4.78, 2.725, 6.015], [1.786, 7.314, 8.399], [1.501, 3.255, 0.804], [8.969, 2.637, 2.393], [10.522, 8.333, 9.442], [0.211, 0.916, 1.63], [10.74, 9.016, 2.71], [2.273, 5.6, 5.493], [7.658, 0.72, 11.024], [9.866, 10.299, 0.251], [5.624, 4.835, 2.293], [3.625, 2.08, 8.476], [9.377, 9.424, 5.188], [10.992, 0.774, 4.536], [1.673, 2.558, 6.384], [5.174, 0.004, 10.648], [2.289, 0.729, 10.701], [8.45, 5.151, 1.548], [9.381, 2.947, 5.788], [7.637, 0.399, 5.954], [8.537, 7.398, 3.462], [11.062, 7.432, 5.595], [5.891, 9.84, 8.187], [4.296, 8.374, 3.613], [5.453, 7.235, 1.267], [6.327, 5.7, 10.626], [10.14, 1.132, 9.803], [7.176, 9.1, 10.873], [6.641, 7.439, 8.772], [0.638, 5.83, 0.064], [3.067, 5.559, 1.417], [0.019, 6.34, 3.333], [6.408, 1.142, 8.601], [0.509, 10.433, 8.743], [0.392, 3.862, 4.247], [4.018, 2.242, 1.161], [4.517, 0.079, 4.407], [10.745, 1.295, 7.121], [5.222, 5.118, 4.955], [9.671, 3.29, 11.113], [6.76, 9.827, 3.981], [6.375, 2.654, 3.678], [2.331, 1.561, 3.117], [4.464, 8.291, 10.231]], "Ti": [[2.377, 1.61, 1.161], [2.079, 4.72, 10.964], [7.46, 3.665, 2.488], [6.135, 3.651, 5.255], [4.99, 9.348, 4.864], [0.04, 2.294, 5.585], [0.563, 5.628, 5.113], [2.998, 11.088, 3.399], [1.265, 8.759, 9.363], [6.722, 10.708, 9.631], [10.032, 10.381, 9.643], [8.246, 10.701, 4.503], [10.925, 10.956, 2.968], [8.788, 4.683, 5.902], [10.114, 7.901, 4.027], [8.207, 4.358, 10.936], [6.101, 7.689, 10.628], [4.863, 5.51, 0.831]], "Zr": [[9.391, 1.249, 0.645], [3.444, 10.132, 10.711], [6.939, 5.42, 8.438]]}}, "structure_relaxed_by_dft": {"cubic_cell_side_angstrom": 11.148, "positions_angstrom": {"Ba": [[6.069, 0.46, 2.019], [2.085, 7.823, 2.238], [0.86, 9.846, 6.222], [3.326, 3.878, 3.552], [9.408, 7.771, 0.714]], "La": [[4.294, 7.939, 7.836], [10.894, 5.959, 8.731], [5.258, 2.543, 10.215], [3.243, 4.188, 7.329], [10.699, 4.277, 2.071], [6.317, 6.779, 3.577], [4.731, 0.595, 7.04], [7.868, 8.629, 7.159], [1.189, 1.735, 8.808], [8.507, 1.766, 7.759]], "O": [[7.904, 4.783, 4.318], [3.707, 9.563, 6.193], [6.933, 3.134, 0.808], [2.878, 9.83, 8.797], [1.558, 10.093, 3.778], [1.467, 4.23, 9.183], [8.404, 6.195, 7.078], [9.026, 0.051, 2.843], [1.791, 8.872, 11.053], [3.894, 4.569, 10.455], [5.99, 8.076, 5.855], [8.85, 5.758, 9.875], [3.384, 10.627, 1.669], [7.371, 3.597, 9.365], [8.472, 10.437, 8.64], [7.287, 3.908, 6.792], [10.688, 4.938, 6.54], [5.047, 5.497, 7.868], [4.772, 2.733, 6.005], [1.786, 7.331, 8.376], [1.499, 3.279, 0.831], [8.976, 2.635, 2.39], [10.513, 8.357, 9.386], [0.206, 0.919, 1.641], [10.733, 9.016, 2.719], [2.277, 5.593, 5.495], [7.674, 0.68, 11.037], [9.901, 10.297, 0.256], [5.616, 4.825, 2.266], [3.625, 2.076, 8.482], [9.349, 9.407, 5.205], [11.03, 0.771, 4.55], [1.691, 2.54, 6.382], [5.172, 0.02, 10.656], [2.278, 0.735, 10.717], [8.443, 5.153, 1.544], [9.369, 2.926, 5.762], [7.56, 0.345, 5.967], [8.541, 7.404, 3.422], [11.055, 7.418, 5.615], [5.896, 9.837, 8.206], [4.278, 8.328, 3.643], [5.473, 7.235, 1.282], [6.306, 5.69, 10.611], [10.119, 1.149, 9.797], [7.166, 9.104, 10.873], [6.631, 7.442, 8.78], [0.62, 5.855, 0.078], [3.051, 5.567, 1.425], [0.02, 6.341, 3.336], [6.401, 1.153, 8.623], [0.517, 10.47, 8.74], [0.402, 3.863, 4.246], [4.011, 2.236, 1.167], [4.54, 0.062, 4.395], [10.74, 1.31, 7.128], [5.234, 5.122, 4.925], [9.689, 3.303, 11.107], [6.761, 9.786, 3.924], [6.378, 2.668, 3.674], [2.345, 1.541, 3.127], [4.45, 8.291, 10.253]], "Ti": [[2.357, 1.624, 1.177], [2.051, 4.737, 10.965], [7.468, 3.665, 2.47], [6.132, 3.65, 5.251], [4.996, 9.327, 4.863], [0.048, 2.3, 5.59], [0.567, 5.623, 5.114], [3.008, 11.062, 3.4], [1.272, 8.785, 9.334], [6.721, 10.711, 9.655], [10.039, 10.396, 9.642], [8.21, 10.675, 4.503], [10.92, 10.956, 2.986], [8.792, 4.671, 5.905], [10.109, 7.89, 4.03], [8.226, 4.353, 10.923], [6.095, 7.688, 10.633], [4.844, 5.524, 0.828]], "Zr": [[9.401, 1.257, 0.644], [3.432, 10.15, 10.716], [6.941, 5.424, 8.439]]}}, "run_times": ["melt and quench on the learned potential PET-MAD-S 1.6 (with VASP's single points, to correct its pressure), 6 runs (96 to 103 atoms): 9,523 to 15,510 s each on 4 vCPUs (AMD EPYC).", "r²SCAN+rVV10 relaxation in VASP, 6 runs (96 to 103 atoms): 526 to 1,473 s each on 16 vCPUs (AMD EPYC).", "r²SCAN response to a field in VASP, 4 runs (96 to 103 atoms): 4,041 to 6,539 s each on 16 vCPUs (AMD EPYC).", "r²SCAN+rVV10 force constants in VASP, 4 runs (96 to 103 atoms): 996 to 2,277 s each on 16 vCPUs (AMD EPYC).", "r²SCAN+rVV10 elastic constants in VASP, 6 runs (96 to 103 atoms): 1,948 to 4,808 s each on 16 vCPUs (AMD EPYC).", "HSE06 levels in VASP, 4 runs (96 to 103 atoms): 458 to 604 s each on 16 vCPUs (AMD EPYC, Intel Xeon).", "r²SCAN optical spectrum in VASP, 4 runs (96 to 103 atoms): 1,034 to 2,429 s each on 16 vCPUs (AMD EPYC, Intel Xeon).", "r²SCAN response to a field in VASP (again, by damped steps, as the Born charges had missed their sum rule) (101 atoms): 6,771 s on 16 vCPUs (AMD EPYC)."]}